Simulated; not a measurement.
{"material": "amorphous SiO₂/largely crystalline HfO₂ with an oxide layer of 50% Al and 50% Hg", "family": "dipole layers between amorphous silica and largely crystalline hafnia", "design": {"dopant": "Hg", "codopant": "Al", "share": 50}, "added_cations_1e14_per_cm2": {"Al": 3.63, "Hg": 3.63}, "method": "Learned potentials made this structure. NEP89 quenched the two films, and PET-MAD relaxed them, and then, with every mass set to 25 u, melted the middle of the stack at 5000 K, held it at 3200 K for 4.5 ps, cooled it to 1400 K in 9 ps and then to 100 K, and relaxed it. r²SCAN at 500 eV (PAW, Γ point, dipole correction) then relaxed it for up to 12 steps, towards 0.12 eV/Å. Atoms tagged 0 stayed where the potentials put them, and those tagged 2 moved as one body. The undoped stacks' and crystalline oxides' values were calculated beforehand in the DFT code, with the same PAW files. A threshold shift is the vacuum step of a blank, which is the same stack with a layer of HfO₂, less this stack's.", "check_against_measurements": "This method missed its check: for six elements, differences between mean shifts were 0.32 V off, where 0.25 was allowed and predicting no change gives 0.44. That supports a large change's direction, and not its size. The other quantities are unchecked. Measured with Al alone, in other stacks: +40 mV for each 10¹⁴/cm² (Suarez-Segovia et al., IEEE Electron Device Letters), and +0.12 V for 0.56 nm of its oxide (Zheng et al., IEEE Transactions on Electron Devices, 2022). No measured shift was compared for Hg.", "limits": "There is no silicon channel, gate metal or fixed charge, and the layer was put at the interface by hand. The potentials have no explicit long-range electrostatics. PET-MAD's energies favour large dipoles more than r²SCAN's do, so it probably exaggerates differences between layers. The slab's free faces can set its gap. The melt's height is fixed by an assumed volume for each oxide, which the added thickness mostly repeats.", "note": "This is one small glass. Its step scatters from glass to glass by 0.6 to 1.2 V, depending on the layer, so only the mean of many is a prediction. A state's shares are as the DFT code divides it among the atoms, and another division would give other shares.", "zero_of_the_shifts": "The blank only adds HfO₂ to HfO₂, which should shift nothing, yet its vacuum step lies 0.26 ± 0.05 V from that of the stack with no layer, for an unknown cause. So the zero of these shifts is unsure by about that much, and those from the blank were mostly more negative than the measured ones.", "threshold_shift_of_all_cells_V": {"mean": -0.323, "standard_error": 0.075, "cells": 103, "mean_from_the_stack_with_no_layer": -0.052}, "r2SCAN": {"vacuum_step_hafnia_less_silica_eV": -0.604, "slab_gap_eV": 1.564, "highest_filled_state_shares": {"Si": 0.0, "O": 0.93, "Hf": 0.07, "Hg": 0.0, "Al": 0.0}, "lowest_empty_state_shares": {"Si": 0.05, "O": 0.47, "Hf": 0.0, "Hg": 0.48, "Al": 0.0}, "threshold_shift_V": -0.357, "largest_force_left_eV_per_angstrom": 0.068, "dopants": {"Al": {"effective_coordination_number": 4.04, "oxygen_bond_angstrom": 1.772, "share_of_its_oxygens_on_Si": 0.47, "share_of_its_oxygens_on_Hf": 0.47}, "Hg": {"effective_coordination_number": 3.27, "oxygen_bond_angstrom": 2.199, "share_of_its_oxygens_on_Si": 0.69, "share_of_its_oxygens_on_Hf": 0.31}}, "Si_O_Si_bridges": 41, "oxygens_on_one_Si": 14, "O_O_bonds": 0}, "structure_from_the_learned_potentials": {"cell_angstrom": [10.5, 10.5, 29.0], "elements": "Si O Si O O Si Si O Si O O O O Si O Si O O O O Si O Si O O Si Si Si O O O O Si O O Si O O O Si O O O Si O Si O O O O O O O Si Si O O O O O O O Si Si Si O Si O O Si O O Hf Hf Hf Hf Hf O O O Hf Hf O Hf Hf O O O O O O Hf O O O O O O Hf Hf O Hf O O O O O O Hf O O O Hf O Hf O Hf Hf O O O O O Hf O Hf O O O O O Hf Hf O Hf Hf O O O O O O O O O Hg O Al O O O O Al Hg Al Hg Al O O Hg O O", "tags": "111100101001000000000101111000010101001010100010101100110001111111110011222122222111221121121212111112121112121222121121221212121221122121112122111111111111111111", "positions_angstrom": [[7.445, 4.885, 9.214], [5.373, 2.723, 12.158], [2.158, 1.987, 13.841], [6.24, 10.461, 14.842], [0.617, 8.298, 5.881], [5.634, 7.336, 8.561], [5.558, 4.218, 11.672], [6.863, 6.361, 9.011], [9.21, 7.453, 15.051], [8.092, 10.269, 7.957], [0.619, 5.64, 6.016], [4.938, 7.847, 9.916], [3.835, 1.949, 5.39], [0.667, 4.243, 6.846], [4.625, 6.351, 7.735], [8.202, 0.136, 6.362], [4.425, 3.103, 7.632], [7.179, 9.641, 5.55], [0.771, 4.534, 8.445], [8.822, 2.155, 8.591], [4.677, 1.736, 8.47], [6.434, 4.192, 10.275], [8.435, 2.931, 7.224], [3.97, 9.824, 11.288], [8.59, 6.359, 13.873], [2.62, 5.689, 11.751], [3.243, 0.808, 11.161], [1.352, 7.004, 6.476], [7.817, 1.752, 6.24], [5.42, 7.312, 5.389], [9.778, 3.491, 6.524], [10.252, 8.665, 10.012], [3.579, 0.453, 6.033], [10.044, 0.194, 11.899], [2.006, 3.444, 6.414], [3.595, 8.415, 10.612], [9.753, 10.49, 5.882], [1.272, 7.04, 8.11], [2.953, 7.266, 11.58], [5.799, 8.831, 5.955], [4.046, 1.68, 9.997], [2.869, 7.014, 5.928], [1.75, 0.857, 10.644], [7.788, 0.97, 9.005], [6.238, 1.427, 8.794], [0.658, 9.84, 6.378], [6.552, 5.008, 12.717], [2.009, 0.063, 5.824], [9.024, 5.08, 9.798], [0.725, 9.852, 7.987], [8.429, 8.463, 11.758], [9.512, 8.885, 14.336], [3.978, 0.544, 7.611], [3.627, 3.347, 6.236], [2.658, 4.654, 14.579], [2.447, 8.747, 9.552], [5.976, 8.555, 7.548], [4.214, 4.76, 5.637], [7.401, 4.099, 7.747], [9.033, 9.626, 17.978], [1.442, 4.337, 15.626], [2.066, 5.36, 13.217], [7.021, 5.777, 14.069], [0.084, 4.429, 9.902], [9.256, 9.679, 10.983], [4.027, 4.896, 11.424], [1.002, 8.539, 8.923], [10.447, 3.014, 10.55], [4.566, 9.791, 5.472], [4.319, 6.324, 6.132], [0.914, 2.444, 12.957], [1.063, 5.484, 10.874], [6.973, 4.454, 22.079], [9.561, 2.7, 23.178], [4.31, 9.703, 23.17], [2.766, 4.443, 18.39], [9.563, 9.7, 23.175], [8.414, 0.954, 23.603], [5.564, 6.201, 21.595], [2.843, 6.202, 21.79], [1.727, 4.453, 22.082], [5.234, 6.207, 19.467], [1.526, 0.958, 19.916], [0.165, 2.541, 19.562], [9.56, 6.199, 23.177], [5.604, 4.456, 23.554], [9.13, 5.985, 18.288], [1.26, 4.418, 19.954], [0.354, 7.955, 23.544], [4.066, 4.487, 19.92], [9.588, 4.134, 16.419], [1.727, 7.954, 22.074], [4.314, 8.003, 19.481], [8.413, 4.453, 23.606], [6.704, 2.655, 17.747], [0.354, 4.449, 23.552], [3.951, 0.403, 16.527], [9.513, 7.974, 19.706], [5.259, 6.461, 16.154], [2.777, 1.031, 17.902], [1.283, 5.84, 17.851], [6.976, 7.948, 22.076], [4.183, 0.748, 19.352], [2.84, 2.705, 21.794], [6.735, 1.051, 19.93], [3.798, 5.577, 15.149], [0.088, 6.855, 15.556], [0.316, 2.695, 21.596], [5.416, 2.718, 19.396], [8.094, 6.199, 21.784], [6.815, 7.975, 19.877], [5.561, 2.711, 21.594], [6.977, 0.953, 22.076], [2.84, 9.704, 21.782], [0.186, 9.688, 19.389], [5.603, 0.955, 23.543], [8.11, 1.039, 18.189], [5.367, 9.634, 19.516], [8.414, 7.946, 23.603], [6.865, 5.004, 15.506], [8.089, 2.705, 21.789], [3.164, 7.957, 23.601], [8.965, 3.188, 18.828], [4.311, 2.705, 23.18], [1.262, 10.116, 17.705], [1.724, 0.953, 22.076], [8.102, 7.623, 16.196], [3.163, 0.952, 23.602], [1.277, 2.719, 17.809], [0.312, 9.704, 21.59], [5.604, 7.954, 23.547], [8.086, 7.823, 18.254], [7.856, 4.412, 17.646], [3.163, 4.456, 23.611], [4.312, 6.204, 23.18], [0.29, 6.405, 19.53], [5.563, 9.699, 21.587], [9.457, 1.491, 16.686], [3.149, 1.097, 12.831], [6.652, 4.429, 19.774], [0.319, 6.198, 21.597], [4.083, 5.809, 17.772], [0.354, 0.948, 23.55], [8.086, 9.7, 21.794], [1.463, 7.978, 19.941], [9.761, 6.748, 11.744], [3.877, 2.843, 17.962], [0.25, 2.667, 16.254], [6.574, 6.219, 17.858], [3.217, 3.181, 14.212], [8.092, 0.174, 10.37], [1.441, 1.561, 15.291], [0.3, 5.43, 16.461], [7.215, 9.041, 13.55], [5.369, 9.95, 16.323], [0.035, 10.028, 15.842], [0.458, 1.64, 11.491], [4.919, 8.301, 16.402], [9.49, 0.864, 19.694], [5.715, 1.479, 13.635], [6.083, 7.083, 14.235], [6.472, 10.038, 17.772]]}, "structure_after_r2SCAN": {"cell_angstrom": [10.5, 10.5, 29.0], "elements": "Si O Si O O Si Si O Si O O O O Si O Si O O O O Si O Si O O Si Si Si O O O O Si O O Si O O O Si O O O Si O Si O O O O O O O Si Si O O O O O O O Si Si Si O Si O O Si O O Hf Hf Hf Hf Hf O O O Hf Hf O Hf Hf O O O O O O Hf O O O O O O Hf Hf O Hf O O O O O O Hf O O O Hf O Hf O Hf Hf O O O O O Hf O Hf O O O O O Hf Hf O Hf Hf O O O O O O O O O Hg O Al O O O O Al Hg Al Hg Al O O Hg O O", "tags": "111100101001000000000101111000010101001010100010101100110001111111110011222122222111221121121212111112121112121222121121221212121221122121112122111111111111111111", "positions_angstrom": [[7.483, 4.9, 9.196], [5.434, 2.811, 12.155], [2.359, 2.085, 13.749], [6.585, 10.61, 14.763], [0.617, 8.298, 5.881], [5.634, 7.336, 8.561], [5.657, 4.285, 11.626], [6.863, 6.361, 9.011], [9.506, 7.522, 14.895], [8.092, 10.269, 7.957], [0.619, 5.64, 6.016], [4.983, 7.85, 9.924], [3.835, 1.949, 5.39], [0.667, 4.243, 6.846], [4.625, 6.351, 7.735], [8.202, 0.136, 6.362], [4.425, 3.103, 7.632], [7.179, 9.641, 5.55], [0.771, 4.534, 8.445], [8.822, 2.155, 8.591], [4.677, 1.736, 8.47], [6.481, 4.159, 10.217], [8.435, 2.931, 7.224], [4.018, 9.837, 11.236], [8.852, 6.419, 13.73], [2.701, 5.716, 11.694], [3.298, 0.816, 11.139], [1.352, 7.004, 6.476], [7.817, 1.752, 6.24], [5.42, 7.312, 5.389], [9.778, 3.491, 6.524], [10.357, 8.691, 10.047], [3.579, 0.453, 6.033], [10.085, 0.268, 11.882], [2.006, 3.444, 6.414], [3.632, 8.438, 10.566], [9.753, 10.49, 5.882], [1.272, 7.04, 8.11], [2.945, 7.306, 11.512], [5.799, 8.831, 5.955], [4.068, 1.72, 9.99], [2.869, 7.014, 5.928], [1.797, 0.842, 10.638], [7.788, 0.97, 9.005], [6.238, 1.427, 8.794], [0.658, 9.84, 6.378], [6.735, 5.073, 12.584], [2.009, 0.063, 5.824], [9.055, 5.096, 9.77], [0.725, 9.852, 7.987], [8.52, 8.496, 11.721], [9.838, 8.94, 14.174], [3.978, 0.544, 7.611], [3.627, 3.347, 6.236], [2.934, 4.745, 14.49], [2.535, 8.764, 9.449], [5.976, 8.555, 7.548], [4.214, 4.76, 5.637], [7.401, 4.099, 7.747], [9.372, 9.702, 17.828], [1.804, 4.436, 15.617], [2.2, 5.418, 13.178], [7.266, 5.85, 13.908], [0.102, 4.439, 9.903], [9.322, 9.721, 10.977], [4.132, 4.973, 11.36], [1.055, 8.549, 8.912], [10.457, 3.025, 10.544], [4.566, 9.791, 5.472], [4.319, 6.324, 6.132], [1.11, 2.543, 12.867], [1.14, 5.468, 10.844], [7.369, 4.559, 21.911], [9.957, 2.806, 23.01], [4.706, 9.808, 23.002], [3.108, 4.546, 18.211], [9.959, 9.805, 23.007], [8.81, 1.059, 23.435], [5.96, 6.307, 21.426], [3.239, 6.308, 21.622], [2.123, 4.559, 21.914], [5.587, 6.31, 19.311], [1.898, 1.051, 19.737], [0.514, 2.63, 19.418], [9.956, 6.304, 23.009], [6.0, 4.561, 23.386], [9.521, 6.081, 18.076], [1.635, 4.515, 19.783], [0.75, 8.061, 23.376], [4.433, 4.578, 19.736], [9.899, 4.199, 16.261], [2.123, 8.059, 21.906], [4.68, 8.104, 19.326], [8.809, 4.559, 23.438], [7.036, 2.75, 17.59], [0.75, 4.554, 23.383], [4.257, 0.502, 16.362], [9.87, 8.057, 19.546], [5.573, 6.558, 16.003], [3.108, 1.142, 17.762], [1.639, 5.969, 17.7], [7.372, 8.054, 21.907], [4.547, 0.847, 19.182], [3.236, 2.811, 21.626], [7.096, 1.153, 19.769], [4.135, 5.66, 14.936], [0.372, 6.879, 15.374], [0.712, 2.801, 21.428], [5.76, 2.808, 19.231], [8.49, 6.305, 21.616], [7.186, 8.086, 19.714], [5.957, 2.817, 21.426], [7.373, 1.059, 21.908], [3.236, 9.809, 21.614], [0.536, 9.775, 19.233], [5.999, 1.06, 23.374], [8.455, 1.114, 18.033], [5.732, 9.733, 19.373], [8.81, 8.051, 23.435], [7.148, 5.088, 15.344], [8.485, 2.81, 21.621], [3.56, 8.062, 23.433], [9.32, 3.285, 18.683], [4.707, 2.81, 23.012], [1.575, 10.223, 17.518], [2.12, 1.058, 21.908], [8.401, 7.72, 16.031], [3.559, 1.057, 23.433], [1.594, 2.794, 17.666], [0.708, 9.81, 21.422], [6.0, 8.059, 23.379], [8.442, 7.903, 18.097], [8.179, 4.494, 17.53], [3.559, 4.562, 23.443], [4.708, 6.309, 23.012], [0.662, 6.512, 19.378], [5.959, 9.804, 21.419], [9.74, 1.562, 16.534], [3.295, 1.126, 12.777], [7.034, 4.534, 19.583], [0.715, 6.304, 21.429], [4.425, 5.913, 17.604], [0.75, 1.054, 23.382], [8.482, 9.806, 21.625], [1.828, 8.083, 19.761], [9.962, 6.804, 11.76], [4.205, 2.934, 17.793], [0.528, 2.734, 16.146], [6.92, 6.328, 17.698], [3.44, 3.268, 14.068], [8.129, 0.183, 10.361], [1.69, 1.651, 15.188], [0.579, 5.518, 16.377], [7.432, 9.177, 13.467], [5.675, 10.053, 16.205], [0.391, 10.017, 15.704], [0.536, 1.681, 11.481], [5.257, 8.402, 16.225], [9.853, 0.951, 19.528], [5.929, 1.602, 13.603], [6.365, 7.174, 14.064], [6.8, 10.142, 17.615]]}, "run_times": ["melt and quench of 2 cells with the learned potential PET-MAD, 64 runs (162 atoms): 2,296 to 6,358 s each on 4 vCPUs (AMD EPYC, Intel Xeon).", "r²SCAN relaxation, 126 runs (162 atoms): 115 to 1,462 s each on 16 vCPUs (AMD EPYC, Intel Xeon).", "HSE06 single point, 4 runs (162 atoms): 617 to 666 s each on 16 vCPUs (AMD EPYC)."]}